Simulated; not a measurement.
{"formula": "Pd6Sn2Sb", "space_group": "P-62m", "property": "orbital make-up of the electronic states", "method": {"name": "r²SCAN, with Löwdin's projections of the states", "program": "our DFT code", "known_error": "In our tests on 61 crystals, our DFT code and VASP agreed within 0.05 eV on a centre and 1 point on a share nine times in ten, but another choice of orbitals often changes a share by 10 to 60% of itself, and typically moves a centre by 0.1 eV, or by 0.3 for an early metal's d and 0.7 for a metal's p."}, "notes": ["Our DFT code projects the states on free atoms' orbitals, made orthogonal by Löwdin's method, and our own script averages over energy, so counts and shares are approximate.", "A shell's centre is the mean energy of the middle 80% of its filled states, over all its element's atoms, and its marks are the means around their 10% and 90% points. Its count includes its share of the bonds, so a formally empty shell has one too.", "Energies are from the Fermi level, and states are counted down to −12 eV, or −17 for Sn 5s, Sn 5p, Sb 5s and Sb 5p. A shell may have gaps between its marks, so its centre is a mean and needn't be a level. Weight in a distant band can pull a mark far out, and the centre too.", "Densities of states are of both spins, and are converged to about 5%, except beside narrow peaks and in dips. Those at the Fermi level are averaged over about 0.1 eV, so beside a steep edge they take in its tail.", "The rest of the states lies in shells that aren't named, such as most elements' outer s, or in no orbital, as between the atoms. Most metals' empty p shells aren't projected on, so their neighbours' counts and shares take in part of that weight.", "These states are calculated without spin–orbit coupling, which would split Sb 5p and Sn 5p."], "values": {"filled_shells": {"Pd 4d": {"electrons_per_atom": 9.4, "centre_eV": -3.25, "lower_mark_eV": -5.1, "upper_mark_eV": -1.8}, "Sn 5s": {"electrons_per_atom": 1.4, "centre_eV": -8.15, "lower_mark_eV": -9.9, "upper_mark_eV": -2.0}, "Sn 5p": {"electrons_per_atom": 2.6, "centre_eV": -3.97, "lower_mark_eV": -6.5, "upper_mark_eV": -0.9}, "Sb 5s": {"electrons_per_atom": 1.6, "centre_eV": -10.47, "lower_mark_eV": -12.1, "upper_mark_eV": -2.8}, "Sb 5p": {"electrons_per_atom": 3.3, "centre_eV": -4.72, "lower_mark_eV": -6.6, "upper_mark_eV": -1.0}}, "states_at_the_fermi_level_per_eV_per_atom": 0.22, "mean_states_per_eV_per_atom_in_ranges_from_the_fermi_level": {"−1.5 to 0 eV": 0.38, "−0.3 to 0 eV": 0.21, "0 to 0.3 eV": 0.22, "0 to 1.5 eV": 0.34}, "shares_at_the_fermi_level_percent": {"Pd 4d": 40, "Sn 5p": 27, "Sb 5p": 15, "Sn 5s": 5, "Sb 5s": 2, "the rest": 10}, "states_at_the_fermi_level_per_eV_per_atom_of_its_element": {"Pd 4d": 0.13, "Sn 5s": 0.052, "Sn 5p": 0.27, "Sb 5s": 0.04, "Sb 5p": 0.3}}, "structure": {"cell": {"a": 7.359, "c": 3.292}, "sites": [["Pd", "3f", 0.2886, 0, 0], ["Pd", "3g", 0.6241, 0, 0.5], ["Sn", "2c", "1/3", "2/3", 0], ["Sb", "1b", 0, 0, 0.5]], "relaxed_in": "r²SCAN", "starting_structure": "a calculated one from the Alexandria database"}, "ground_state": {"method": "r²SCAN", "program": "our DFT code", "energy_above_hull_meV_per_atom": 0, "magnetic_order": "none"}, "notes_on_the_results": {"notes": ["Within 1.5 eV of the Fermi level the density of states, per eV and atom and averaged over about 0.1 eV, is highest (0.68) at the lower end of that range. Within 1.5 eV of the Fermi level it is lowest (0.20) at −0.20 eV."]}, "run_times": {"this_property": ["Our DFT code, r²SCAN single point with density of states (9 atoms, 396 k-points, 2,420-point k-mesh for the density of states): 29 s on 16 vCPUs (AMD EPYC)."]}}